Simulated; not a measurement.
{"compound": "Zn4(C5H9O)4(Et)4", "formula": "C28H56O4Zn4", "g_per_mol": 718.3, "ligands_with_charges_guessed_from_their_bond_lengths": {"C5H9O": "[O-]C1CCCC1, bound by 1 O to 3 metal atoms", "Et": "C[CH2-], bound by 1 C"}, "crystal": "The start is a measured structure (at 168 K, 2004, doi:10.1021/cm0493997; COD 4000431). As it's used here, it's in P2_1 and is made of molecules, with 2 C28H56O4Zn4 in a primitive cell.", "method": "Plane-wave PAW DFT in VASP 6.6.1, at 520 eV, without spin–orbit coupling. rev-vdW-DF2 relaxed the crystal, with its cell and in its starting symmetry unless a mode at Γ proved clearly unstable, and the free molecule. r²SCAN-D4, r²SCAN+rVV10 and, in all but the dearest crystals, PBE0-D4 are single points on those structures. The compound is taken to stay this crystal and to evaporate whole: melting, other crystal forms, the loss of a ligand and decomposition weren't calculated, so a value doesn't show that it can be sublimed. Each molecule is in a cube that keeps it over 9 Å from its images, with a dipole correction. The crystal's k-mesh is 2×2×1 for its energies, in a primitive cell of 8.0×10.4×19.1 Å, and repeats over at least 10.5 Å for its relaxation. PBE0's exact exchange is cut off at 7 Å in both phases. No other size of molecule was tried in the vapour. Its vibrations weren't calculated, so it has no vapour pressure, and the crystal's stability is untested.", "known_errors": ["In a check against measurements, rev-vdW-DF2 met our marks for enthalpies and temperatures, but missed our mark for changes between like compounds. They're mostly halides, carbonyls, cyclopentadienyls and β-diketonates, with no amide or alkoxide. Some vibrations, single points and gases' shapes were redone after its first scores.", "On 69 measured crystals the enthalpy's mean error was 13% in rev-vdW-DF2, 13% in r²SCAN-D4, 19% in r²SCAN+rVV10 and 11% in PBE0-D4, with biases of +8%, +3%, +17% and +3%. Part of that is the measurements', as two of one compound differ by 13% on average, in the 39 that have several. In rev-vdW-DF2 the change between 92 like pairs was off by 14 kJ/mol (81% of its mean size), with the right sign in 40 of the 53 changes of 10 kJ/mol or more.", "On 29, the kelvins at which a measured pressure is reached were off by 8%, 12%, 8% and 12%, in that order of methods, and the pressures by a mean 1.0, 1.6, 1.0 and 1.7 powers of ten. For the 16 metal-organics, hypothetical packings included, log10 of the calculated pressure over the measured one averaged +1.2, +1.9, +0.1 and +2.4, and 9 M(acac)3's entropies of sublimation were 12 to 20% too high, which r²SCAN+rVV10's high enthalpies offset.", "Hypothetical packings were off by 24% in 25 enthalpies and 15% in 6 temperatures, in rev-vdW-DF2. The worst temperature, ZrBr4's, was off by -44%.", "A second DFT program, our DFT code, repeated 44 early crystals' static energies on the same structures. It differed by a mean 1.5% in r²SCAN+rVV10, but was always lower in rev-vdW-DF2: by 4 to 7% for compounds with carbon, and by up to 18% for halides.", "In small crystals, 680 eV (six tested) or finer grids (five) moved the static energies by 0.6% at most. Another 3 Å on the least vacuum and the mesh's least repeat (eleven) moved them by up to 0.3%, or 2% in SbI3. A larger cell for the vibrations moved six crystals' entropies by up to 1.6%, and their lowest optical modes by up to 7%, but in 39 whose first cell had forces of over 0.04 eV/Å it moved the entropy by up to 6%, and in 17 of those a low mode by 10 to 58%. ", "For a random 30 early molecules of over 35 atoms, a longer search of the gas's shapes, from another seed, gained at most 0.6 kJ/mol (0.3% of the static energy). "], "spin": {"net_unpaired_electrons": "0", "about": "No other spin of the crystal's own molecule was calculated. The monomer's spin was chosen separately."}, "sublimation": [{"change": "Zn4(C5H9O)4(Et)4, crystal → Zn4(C5H9O)4(Et)4, gas", "static_energy_kJ_per_mol": {"rev-vdW-DF2": 187.5, "r²SCAN-D4": 164.2, "r²SCAN+rVV10": 191.4, "PBE0-D4": 157.3, "range": "34.1 kJ/mol, 19% of their mean size"}, "enthalpy_at_298_K_kJ_per_mol_guessed_as_2RT_less": {"rev-vdW-DF2": 182.5, "r²SCAN-D4": 159.2, "r²SCAN+rVV10": 186.4, "PBE0-D4": 152.3, "range": "34.1 kJ/mol, 20% of their mean size"}}, {"change": "1/4 Zn4(C5H9O)4(Et)4, crystal → ZnC7H14O (the monomer), gas", "static_energy_kJ_per_mol": {"rev-vdW-DF2": 161.1, "r²SCAN-D4": 175.4, "r²SCAN+rVV10": 186.4, "PBE0-D4": 168.7, "range": "25.3 kJ/mol, 15% of their mean size"}, "enthalpy_at_298_K_kJ_per_mol_guessed_as_2RT_less": {"rev-vdW-DF2": 156.1, "r²SCAN-D4": 170.4, "r²SCAN+rVV10": 181.5, "PBE0-D4": 163.7, "range": "25.4 kJ/mol, 15% of their mean size"}}], "parts_of_the_first_static_energy_kJ_per_mol": {"parting_the_rigid_molecules_in_rev-vdW-DF2": 198.2, "their_relaxing_in_the_gas_in_rev-vdW-DF2": -10.8, "the_D4_term_of_r²SCAN-D4": 116.3, "the_D4_term_of_PBE0-D4": 182.4}, "in_rev-vdW-DF2": {"mean_bonds_Å": {"measured": {"Zn–C": 1.968, "Zn–O": 2.075}, "relaxed_crystal": {"Zn–C": 1.965, "Zn–O": 2.093}, "gas": {"Zn–C": 1.963, "Zn–O": 2.093}}, "crystal": {"density_g_per_cm3": 1.521, "short_contacts_between_molecules_Å": {"H···H": 2.1, "C···H": 2.78, "C···C": 3.6, "Zn···C": 4.08}, "space_group": "P2_1", "hall_symbol": "P 2yb", "cell_Å_and_degrees": [7.952, 19.103, 10.44, 90.0, 98.454, 90.0], "fractional_sites": "Zn 0.2373 0.5949 0.8297; Zn 0.0036 0.5940 0.5596; Zn 0.3478 0.6770 0.5920; Zn 0.0478 0.7312 0.7282; O 0.2579 0.5779 0.6330; O 0.9920 0.6259 0.7514; O 0.2962 0.6966 0.7825; O 0.0914 0.6975 0.5440; C 0.3234 0.5492 0.1078; C 0.8837 0.4933 0.3450; C 0.5226 0.7072 0.3664; C 0.9683 0.8641 0.8636; C 0.4116 0.4363 0.4329; C 0.3833 0.3967 0.5586; C 0.8051 0.5216 0.9821; C 0.7518 0.5950 0.0216; C 0.4346 0.8255 0.0432; C 0.5156 0.8547 0.9279; C 0.9882 0.7722 0.2142; C 0.0888 0.8333 0.2878; C 0.3598 0.5131 0.4531; C 0.2851 0.4481 0.6332; C 0.8274 0.5296 0.8383; C 0.8621 0.6427 0.9508; C 0.3659 0.7518 0.0000; C 0.4282 0.8140 0.8104; C 0.0249 0.7090 0.3044; C 0.1175 0.8113 0.4325; C 0.3545 0.5192 0.5988; C 0.8488 0.6094 0.8156; C 0.4148 0.7401 0.8641; C 0.0216 0.7415 0.4380; C 0.3073 0.5257 0.9662; C 0.8266 0.5417 0.4474; C 0.5523 0.6996 0.5145; C 0.9071 0.8131 0.7532; H 0.4198 0.5906 0.1304; H 0.3609 0.5057 0.1759; H 0.2027 0.5704 0.1321; H 0.9534 0.5219 0.2774; H 0.7747 0.4673 0.2853; H 0.9693 0.4514 0.3884; H 0.4670 0.6593 0.3183; H 0.6416 0.7178 0.3263; H 0.4347 0.7505 0.3343; H 0.9781 0.8387 0.9594; H 0.8813 0.9092 0.8653; H 0.0945 0.8859 0.8557; H 0.5454 0.4326 0.4174; H 0.3344 0.4136 0.3468; H 0.3158 0.3467 0.5381; H 0.5069 0.3840 0.6171; H 0.9275 0.5076 0.0404; H 0.7134 0.4806 0.9983; H 0.7691 0.6031 0.1272; H 0.6159 0.6041 0.9848; H 0.3293 0.8594 0.0630; H 0.5270 0.8237 0.1328; H 0.6533 0.8436 0.9423; H 0.5015 0.9117 0.9167; H 0.0241 0.7633 0.1178; H 0.8504 0.7838 0.1997; H 0.0199 0.8832 0.2716; H 0.2118 0.8406 0.2527; H 0.4466 0.5514 0.4188; H 0.2306 0.5237 0.4019; H 0.3010 0.4381 0.7383; H 0.1474 0.4468 0.5956; H 0.7166 0.5090 0.7733; H 0.9397 0.5012 0.8150; H 0.9963 0.6397 0.9979; H 0.8243 0.6983 0.9472; H 0.2257 0.7503 0.9909; H 0.4149 0.7100 0.0683; H 0.2982 0.8343 0.7791; H 0.4968 0.8157 0.7261; H 0.1536 0.6880 0.3000; H 0.9329 0.6659 0.2834; H 0.2539 0.8019 0.4668; H 0.0748 0.8511 0.4970; H 0.4863 0.5250 0.6504; H 0.7335 0.6299 0.7543; H 0.5415 0.7147 0.8727; H 0.8874 0.7524 0.4490; H 0.4291 0.5032 0.9467; H 0.2141 0.4824 0.9490; H 0.7557 0.5113 0.5121; H 0.7357 0.5807 0.3995; H 0.6088 0.7481 0.5599; H 0.6467 0.6578 0.5430; H 0.8899 0.8415 0.6599; H 0.7798 0.7927 0.7640"}, "gas": {"Zn4(C5H9O)4(Et)4": {"search": "The learned potential OrbMol-v2 relaxed 88 shaken starts, with any groups turned, and no other isomer tried. DFT relaxed the shape that it has in the crystal's start, and the potential's lowest. The second ended lower, by 4.1 kJ/mol.", "ligand_atoms_at_bonding_distance": "Zn has 1 C and 3 O (×4)", "dipole_D": 0.65, "structure_Å": "Zn -1.392 0.458 1.145; Zn 1.692 -0.130 1.049; Zn 0.318 1.334 -1.351; Zn -0.284 -1.686 -0.838; O 0.409 1.466 0.750; O -0.120 -1.165 1.228; O -1.325 0.093 -0.937; O 1.359 -0.416 -1.023; C -3.333 2.618 1.467; C 3.737 0.349 3.184; C -0.735 3.865 -2.367; C -1.030 -3.727 -2.884; C 2.353 4.288 2.214; C 1.241 4.054 3.276; C -0.861 -1.190 4.174; C -2.127 -1.939 3.702; C -4.582 -0.681 -2.536; C -3.669 -0.472 -3.776; C 3.028 -1.950 -3.901; C 3.066 -2.981 -2.761; C 2.025 3.329 1.040; C 0.609 2.710 2.893; C 0.287 -1.968 3.520; C -1.731 -2.639 2.370; C -3.611 -0.796 -1.356; C -2.300 -0.004 -3.218; C 2.091 -0.873 -3.342; C 3.129 -2.116 -1.486; C 0.641 2.744 1.363; C -0.247 -2.300 2.123; C -2.525 0.222 -1.713; C 2.485 -0.750 -1.858; C -2.966 1.234 2.025; C 3.445 -0.419 1.888; C 0.377 2.832 -2.611; C -0.605 -3.534 -1.422; H -2.518 3.348 1.612; H -4.231 3.041 1.951; H -3.539 2.585 0.384; H 4.734 0.109 3.596; H 3.002 0.122 3.976; H 3.710 1.441 3.030; H -0.694 4.704 -3.085; H -0.674 4.304 -1.357; H -1.739 3.416 -2.456; H -1.175 -4.792 -3.140; H -0.282 -3.327 -3.590; H -1.981 -3.213 -3.105; H 2.379 5.339 1.891; H 3.347 4.062 2.630; H 1.629 4.065 4.305; H 0.481 4.850 3.209; H -0.867 -0.150 3.804; H -0.778 -1.140 5.270; H -2.983 -1.261 3.579; H -2.419 -2.692 4.450; H -5.242 -1.554 -2.636; H -5.231 0.199 -2.392; H -4.103 0.260 -4.473; H -3.553 -1.412 -4.338; H 2.682 -2.369 -4.858; H 4.036 -1.530 -4.068; H 3.905 -3.689 -2.841; H 2.135 -3.571 -2.775; H 2.049 3.819 0.055; H 2.745 2.491 1.007; H -0.405 2.566 3.297; H 1.239 1.869 3.237; H 0.460 -2.915 4.063; H 1.245 -1.426 3.484; H -2.342 -2.311 1.514; H -1.856 -3.731 2.445; H -3.150 -1.802 -1.325; H -4.075 -0.602 -0.376; H -1.541 -0.798 -3.331; H -1.907 0.894 -3.719; H 1.047 -1.237 -3.388; H 2.133 0.089 -3.876; H 2.597 -2.571 -0.635; H 4.172 -1.965 -1.165; H -0.148 3.437 1.004; H 0.298 -3.144 1.662; H -2.926 1.243 -1.547; H 3.230 0.059 -1.735; H -2.786 1.303 3.112; H -3.819 0.543 1.906; H 3.544 -1.505 2.067; H 4.212 -0.173 1.131; H 1.365 3.319 -2.545; H 0.305 2.434 -3.638; H 0.314 -4.113 -1.220; H -1.375 -3.958 -0.752"}, "ZnC7H14O (the monomer)": {"search": "The learned potential OrbMol-v2 relaxed 32 shaken starts, with its groups turned and its ligands swung about the metal. DFT relaxed the shape that it has in the crystal's start, and the potential's lowest. They ended within 0.3 kJ/mol.", "net_unpaired_electrons": 0, "ligand_atoms_at_bonding_distance": "Zn has 1 C and 1 O", "dipole_D": 1.57, "structure_Å": "Zn 0.037 -0.696 -1.184; O 1.121 0.448 -0.340; C -2.268 -2.452 -1.455; C -1.051 -1.903 -2.215; C -0.330 1.315 2.997; C 0.670 2.482 2.721; C -0.298 0.437 1.727; C 1.096 2.317 1.254; C 1.019 0.804 1.024; H -2.859 -3.134 -2.090; H -2.944 -1.648 -1.125; H -1.973 -3.017 -0.558; H -0.404 -2.728 -2.556; H -1.372 -1.366 -3.123; H -1.345 1.685 3.202; H -0.020 0.739 3.882; H 1.546 2.391 3.382; H 0.225 3.468 2.921; H -1.125 0.715 1.044; H -0.383 -0.642 1.939; H 0.373 2.798 0.571; H 2.091 2.730 1.033; H 1.857 0.323 1.579"}}}, "run_times": ["r²SCAN single point on a molecule, to choose its spin, in VASP (92 atoms): 153 s on 32 vCPUs (AMD EPYC).", "rev-vdW-DF2 relaxation of a crystal and its cell in VASP (184 atoms): 3,035 s on 16 vCPUs (AMD EPYC).", "single points on a crystal, up to r²SCAN+rVV10, in VASP (184 atoms): 1,914 s on 16 vCPUs (AMD EPYC).", "single points on a crystal, up to PBE0, in VASP (184 atoms): 6,786 s on 32 vCPUs (Intel Xeon).", "rev-vdW-DF2 single point on a molecule in its crystal's shape, in VASP (92 atoms): 220 s on 32 vCPUs (AMD EPYC).", "a search of a molecule's shapes, with the learned potential OrbMol-v2, 3 runs (23 to 92 atoms): 53 to 1,502 s each on 8 vCPUs (AMD EPYC, Intel Xeon).", "rev-vdW-DF2 relaxation of a molecule in VASP, 2 runs (92 atoms): 847 to 1,478 s each on 32 vCPUs (AMD EPYC).", "single points on a molecule, up to r²SCAN+rVV10, in VASP (92 atoms): 977 s on 32 vCPUs (Intel Xeon).", "single points on a molecule, up to PBE0, in VASP (92 atoms): 1,015 s on 32 vCPUs (AMD EPYC).", "r²SCAN single point on a molecule, to choose its spin, in VASP (23 atoms): 36 s on 16 vCPUs (AMD EPYC).", "rev-vdW-DF2 relaxation of a molecule in VASP, 2 runs (23 atoms): 414 to 668 s each on 16 vCPUs (AMD EPYC).", "single points on a molecule, up to r²SCAN+rVV10, in VASP (23 atoms): 287 s on 16 vCPUs (AMD EPYC).", "single points on a molecule, up to PBE0, in VASP (23 atoms): 153 s on 16 vCPUs (AMD EPYC)."]}